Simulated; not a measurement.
{"formula": "NaAg2AsS4", "space_group": "I-42m", "property": "relaxed structure and formation energy", "method": {"name": "r²SCAN", "program": "dft", "known_error": "On compounds other than oxides and halides in our tests, it missed measured formation enthalpies by 0.06 eV per atom and volumes by 1.6% on average. Its competing phases and elements may have used any of our builds. Put on one zero, their energies agreed within 0.13 meV per atom in nine of ten, but about one magnetic run in fifty ended in another state."}, "notes": ["A learned potential took the relaxation's first steps, and DFT finished it. No distortion of lower symmetry was looked for, except any that an order of spins or orbitals brings, so the crystal may be unstable against one.", "The hull is built from a list of measured and predicted phases of these elements, in the same method. Most of those were relaxed by a learned potential and then loosely by DFT, which in a few left the potential's cell as it was.", "In our tests the cohesive energies of 22 transition metals missed by 0.4 eV per atom on average, and a compound carries its elements' errors in proportion.", "Our list of phases has no other structure of this formula, so none was compared.", "r²SCAN puts Cu's and Ag's filled d levels too high, so such a compound's gap is typically 0.6 to 1.1 eV too narrow, and can close."], "structure": {"cell": {"a": 6.193, "c": 9.845}, "sites": [["Na", "2a", 0, 0, 0], ["Ag", "4d", 0, 0.5, 0.25], ["As", "2b", 0, 0, 0.5], ["S", "8i", 0.2064, 0.2064, 0.375]], "relaxed_in": "r²SCAN", "before_relaxation": {"source": "a calculated one from the Alexandria database", "space_group": "I-42m", "cell": {"a": 6.191, "c": 10.133}, "sites": [["Na", "2a", 0, 0, 0], ["Ag", "4d", 0, 0.5, 0.25], ["As", "2b", 0, 0, 0.5], ["S", "8i", 0.2079, 0.2079, 0.3754]]}}, "values": {"formation_energy_eV_per_atom": -0.407, "energy_above_hull_meV_per_atom": 6, "cohesive_energy_eV_per_atom": 3.1, "band_gap_eV": 1.33, "gap_is_direct": false, "least_direct_gap_eV": 1.54, "density_g_per_cm3": 3.89, "volume_Å3_per_atom": 23.6, "magnetic_order": "none", "dimensions_of_bonding": 3, "is_polar": false, "nearest_neighbours_Å": {"As–S": 2.19, "Ag–S": 2.54, "Na–S": 2.85}, "neighbours": {"Na": "4 S at 2.85 Å [NaS₄, with angles of 101 and 129°]", "Ag": "4 S at 2.54 Å [AgS₄ tetrahedron, angles 104 to 122°]", "As": "4 S at 2.19 Å [AsS₄ tetrahedron]", "S": "1 As at 2.19 Å, 2 Ag at 2.54 Å and 1 Na at 2.85 Å"}, "shortest_distances_of_other_pairs_Å": {"Na–Ag": 3.96}, "lowest_mixture_of_other_formulas": [{"formula": "Ag7AsS6", "space_group": "P2_13", "share_of_atoms": 0.389, "formation_energy_eV_per_atom": -0.151, "structure_is_from": "the Materials Project"}, {"formula": "NaAsS2", "space_group": "P2_1/c", "share_of_atoms": 0.333, "formation_energy_eV_per_atom": -0.716, "structure_is_from": "the Materials Project"}, {"formula": "AgS2", "space_group": "Pa-3", "share_of_atoms": 0.167, "formation_energy_eV_per_atom": -0.08, "structure_is_by_analogy": true}, {"formula": "Na3AsS4", "space_group": "P-42_1c", "share_of_atoms": 0.111, "formation_energy_eV_per_atom": -0.925, "structure_is_by_analogy": true}], "energy_above_that_mixture_meV_per_atom": 6}, "notes_on_the_results": {"notes": ["Through its 4 S, Na shares corners with 8 Ag and 4 As. Through its 4 S, Ag shares corners with 4 Na, 4 Ag (Ag–S–Ag 119°) and 4 As. Through its 4 S, As shares corners with 4 Na and 8 Ag.", "The formation energy is relative to bcc Na, fcc Ag, black As (not its usual form) and orthorhombic S₈.", "No moments survive from a start with parallel spins.", "The band gap is indirect, from the zone-boundary point k = (0.5, 0.5, 0) to Γ. The least direct gap lies at Γ. Here k is in the reciprocal axes of the conventional cell."]}, "run_times": {"relaxation_and_ground_state": ["The learned potential PET-MAD, first guess at the structure, which DFT may not use (8 atoms): 9 s on 4 vCPUs (Intel Xeon).", "r²SCAN single point, 2 runs (8 atoms): 7 s (75 k-points, spin-polarised) and 7 s (200 k-points) on 4 vCPUs (AMD EPYC).", "r²SCAN relaxation (8 atoms, 75 k-points, 6 steps): 10 s on 4 vCPUs (AMD EPYC).", "r²SCAN single point with band energies, 2 runs (8 atoms, 75 k-points): 6 s (bands at 14 k-points) and 11 s (bands at 60 k-points) on 4 vCPUs (AMD EPYC).", "Together these used 3.3 vCPU-minutes."]}}